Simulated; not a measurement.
{"material": "amorphous Si₅₃Ca₄₇ oxynitride with 37% N", "nominal_atomic_percent": {"Ca": 20.51, "N": 20.85, "O": 35.5, "Si": 23.13}, "how_its_cells_were_made": "The learned potential PET-MAD-S 1.6 cooled 6 melts of about 97 atoms (starting temperature 3800 to 4200 K) at 84 to 93 K/ps, with its pressure corrected to DFT's, to 45% of their starting temperature, and then to 300 K in a few ps. VASP, in r²SCAN+rVV10 without spin, then relaxed each glass's atoms and volume at 0 K. Springs kept the hot anions from pairing. So fast a quench leaves more disorder than a real glass has, and the composition may really crystallise or unmix.", "cell": "Number 1 of 6. One cell's values scatter about the glass's.", "atoms_in_the_cell": {"Ca": 20, "N": 20, "O": 34, "Si": 22}, "structure": {"method": "A learned potential's quench, last relaxed in r²SCAN+rVV10 by our DFT code.", "cubic_cell_side_angstrom": 10.843, "positions_angstrom": {"Ca": [[5.12, 7.75, 2.13], [3.95, 2.14, 5.09], [1.5, 8.27, 8.42], [8.86, 9.46, 7.47], [5.32, 0.86, 1.58], [10.69, 1.92, 4.92], [1.3, 4.1, 7.34], [1.79, 5.42, 3.3], [7.33, 5.41, 10.78], [3.38, 5.76, 9.68], [5.88, 9.64, 5.04], [2.27, 9.79, 0.62], [7.01, 3.94, 3.16], [0.87, 0.88, 8.07], [8.52, 1.04, 1.26], [7.89, 4.21, 6.36], [8.83, 2.48, 8.78], [0.27, 4.13, 10.8], [6.08, 6.71, 7.7], [10.64, 9.64, 3.33]], "N": [[5.18, 4.28, 9.22], [7.45, 0.43, 5.57], [9.94, 2.21, 10.67], [4.91, 10.5, 9.39], [10.61, 10.52, 0.81], [3.69, 1.97, 8.31], [6.61, 2.03, 10.47], [6.96, 10.34, 0.33], [7.48, 0.34, 8.36], [3.31, 1.11, 2.85], [0.69, 8.16, 10.65], [7.43, 7.79, 3.59], [10.14, 7.19, 7.69], [0.77, 6.02, 5.42], [1.78, 1.09, 10.29], [6.34, 2.66, 7.16], [5.59, 4.2, 1.17], [3.91, 4.0, 6.56], [2.66, 10.29, 7.6], [4.73, 4.15, 3.86]], "O": [[7.26, 7.6, 0.98], [6.42, 8.19, 9.57], [1.77, 2.92, 4.18], [9.69, 8.26, 5.25], [4.06, 2.32, 0.09], [2.18, 3.78, 9.61], [3.43, 10.29, 5.01], [8.46, 2.85, 4.62], [6.91, 1.57, 3.0], [5.15, 0.29, 6.77], [4.15, 7.8, 8.58], [9.29, 0.6, 3.53], [1.98, 8.3, 6.03], [9.74, 7.69, 1.91], [2.07, 9.45, 2.84], [2.26, 6.22, 7.66], [8.21, 5.51, 2.09], [0.83, 1.99, 1.88], [8.82, 6.09, 5.48], [0.72, 5.84, 1.38], [4.78, 9.77, 2.97], [0.85, 10.69, 5.54], [9.65, 6.21, 10.45], [7.96, 5.63, 8.54], [2.84, 3.69, 1.96], [6.08, 5.53, 5.78], [10.33, 4.58, 8.65], [7.21, 8.18, 6.29], [8.91, 8.78, 10.09], [10.54, 2.42, 7.05], [3.74, 6.04, 2.1], [3.51, 6.29, 5.18], [10.7, 9.96, 8.82], [4.16, 8.48, 0.24]], "Si": [[2.19, 9.94, 6.04], [4.86, 3.29, 7.8], [3.3, 10.35, 3.36], [0.35, 1.25, 0.4], [8.11, 7.56, 5.09], [10.26, 6.82, 6.04], [2.19, 6.66, 6.1], [6.7, 1.01, 6.98], [4.83, 8.79, 9.65], [2.2, 2.35, 2.7], [10.71, 7.0, 0.69], [10.41, 9.45, 10.35], [4.6, 4.98, 5.35], [5.42, 3.24, 10.59], [7.98, 1.31, 4.24], [6.53, 0.46, 9.78], [8.23, 7.1, 2.29], [7.43, 8.83, 10.72], [2.86, 2.3, 9.83], [9.56, 5.99, 8.74], [4.3, 4.52, 2.24], [4.04, 0.3, 8.04]]}}, "density": {"method": "The volume that VASP's r²SCAN+rVV10 gave after the learned potential's quench.", "known_error": "It was 4% from the measured density (root mean square) in 45 oxide glasses and dense films.", "g_per_cm3": 2.92}, "thermal_conductivity": {"method": "Calculated by the harmonic theory of Allen and Feldman, in r²SCAN+rVV10 without spin, by our plane-wave PAW DFT code. That relaxed the cell's atoms again at its volume, to 0.003 eV/Å, and found its force constants by perturbation theory, at 500 eV and Γ. They were interpolated to 4×4×4 wavevectors, with the long-ranged forces of the Born charges. A mode's diffusivity sums its couplings to the others by the heat flux, and we gave that sum's delta function a Gaussian's standard deviation of 1.4 meV, which is four spacings of the lower half of the modes. The modes have Bose–Einstein statistics, and the structure is frozen at every temperature. Anharmonicity, the long free paths of sound waves, any electrons' heat and a film's interfaces are left out.", "known_error": "It usually reads low, and it failed its check on films. For about 55 bulk oxide glasses at room temperature, it gave a median 0.8 of the measured value, and 0.65 to 1.1 for eight in ten. About a quarter of those were measured as diffusivities, which we multiplied by our own heat capacities. For 19 oxide and nitride films the median was 0.8 too, but that range was 0.5 to 1.6, and it predicted the changes between one laboratory's films no better than assuming none. In–Zn and In–Ga–Zn oxides read 0.45 to 0.75, and no oxide of Hf or Zr could be checked. Other temperatures are nearly unchecked, and the cold values can be much lower still, as Si₃N₄'s was at 100 K.", "at_300_k_w_per_m_k": 0.912, "along_x_y_and_z_at_300_k_w_per_m_k": [0.848, 0.853, 1.03], "by_temperature_w_per_m_k": {"100 K": 0.466, "150 K": 0.648, "200 K": 0.769, "250 K": 0.852, "300 K": 0.912, "400 K": 0.99, "500 K": 1.04, "600 K": 1.07}}, "dielectric_response": {"method": "Perturbation theory in r²SCAN+rVV10 by our DFT code, on a shifted 2×2×2 mesh, with the ions' part from the harmonic modes at Γ. One soft mode can dominate that part in a cell.", "known_error": "These weren't themselves checked against measurements. In 356 oxide cells both constants were a median 2% above those of a method in VASP, whose static constant erred by about 25% against measured oxides. That one was 1.6 to 1.8 times too high for five of nine films with much La or Zr, and only 0.4 to 0.6 of the four highest measured constants, those of Nb₂O₅, SrTa₂O₆, LaLuO₃ and a bismuth borate.", "electronic_dielectric_constant": 3.27, "static_dielectric_constant": 11.1, "mean_born_charges_e": {"Ca": 2.36, "N": -2.31, "O": -1.97, "Si": 3.0}}, "run_times": ["r²SCAN+rVV10 relaxation, perturbation theory with a field and Allen–Feldman sums in our DFT code (96 atoms): 387 s on 16 vCPUs (AMD EPYC)."]}